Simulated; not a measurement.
{"formula": "NbPd5Zn", "space_group": "P4/mmm", "property": "electric field gradients and quadrupole couplings", "method": {"name": "r²SCAN", "program": "our DFT code", "known_error": "In our tests on 74 crystals, 83 quadrupole couplings of various elements lay typically 10% from the measured ones, and within 25% four times in five, though small ones can be far off."}, "notes": ["The gradients are for atoms at rest. Vzz is the tensor's principal value of largest size. A coupling is the size of eQVzz/h, for the isotope's tabulated quadrupole moment Q (Stone, IAEA, INDC(NDS)-0833, 2021). A site's number counts its element's sites in the structure's order."], "caution": "Some of these results are doubtful; see the notes after them.", "structure": {"cell": {"a": 3.984, "c": 6.896}, "sites": [["Nb", "1a", 0, 0, 0], ["Pd", "1c", 0.5, 0.5, 0], ["Pd", "4i", 0, 0.5, 0.2733], ["Zn", "1d", 0.5, 0.5, 0.5]], "relaxed_in": "r²SCAN", "starting_structure": "a calculated one from the Alexandria database"}, "values": {"sites": {"Nb": {"Vzz_1e21_V_per_m2": -2.57, "asymmetry": 0.0, "Vzz_axis": "along c", "isotope": "93Nb", "quadrupole_coupling_size_MHz": 19.9, "highest_NQR_line_MHz": 3.32}, "Pd1": {"Vzz_1e21_V_per_m2": -11.6, "asymmetry": 0.0, "isotope": "105Pd", "quadrupole_coupling_size_MHz": 186, "highest_NQR_line_MHz": 55.7}, "Pd2": {"Vzz_1e21_V_per_m2": -7.61, "asymmetry": 0.2, "isotope": "105Pd", "quadrupole_coupling_size_MHz": 122, "highest_NQR_line_MHz": 36.2}, "Zn": {"Vzz_1e21_V_per_m2": -1.42, "asymmetry": 0.0, "isotope": "67Zn", "quadrupole_coupling_size_MHz": 4.19, "highest_NQR_line_MHz": 1.26}}}, "ground_state": {"method": "r²SCAN", "program": "our DFT code", "energy_above_hull_meV_per_atom": 51, "magnetic_order": "none"}, "notes_on_the_results": {"notes": ["By Löwdin's projections, Nb's d orbitals hold 4.05 electrons, and dxy + dx²−y² − (dxz + dyz)/2 − dz² is −0.14, with z along the axis of Vzz. These counts move charge from anions to cations, so they compare only between sites with like neighbours, and to about 0.03 electron. A positive imbalance makes Vzz more positive, but uneven p orbitals, which aren't counted, often outweigh it.", "The gradient at Pd1 and Pd2 is what is left of large parts that cancel. In our repeats of gradients over 0.3 × 10²¹ V/m² that passed our other checks, our DFT code's and VASP's sizes differed by over a quarter at 3 of 36 sites of Pd and 12 of 55 of Pt.", "At Pd1, Pd2 and Zn, a coarser mesh of k-points may change the gradient by up to a quarter, or by 0.04 × 10²¹ V/m² where it is small."]}, "run_times": {"this_property": ["Our DFT code, r²SCAN single point with electric field gradients (7 atoms, 3,600 k-points): 14 s on 16 vCPUs (AMD EPYC).", "Our DFT code, r²SCAN single point with electric field gradients (7 atoms, 1,690 k-points): 25 s on 4 vCPUs (AMD EPYC).", "Our DFT code, r²SCAN single point (7 atoms, 810 k-points): 25 s on 4 vCPUs (Intel Xeon).", "Together these used 7.1 vCPU-minutes."]}}